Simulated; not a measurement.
{"material": "amorphous Zn₇₃Mg₂₇ oxide", "family": "amorphous oxide semiconductors", "design": {"base": "Zn", "second": "Mg", "second_percent": 27, "third": null, "third_percent": 0, "fourth": null, "fourth_percent": 0}, "nominal_atomic_percent": {"Mg": 13.5, "O": 50.0, "Zn": 36.5}, "method": "One cell of this glass, which learned potentials quenched from the melt and DFT then relaxed. One cell's values scatter about the glass's. Springs kept the hot anions from pairing. So fast a quench leaves more disorder than a real glass has, and the composition may really crystallise or unmix. VASP then calculated the cells in r²SCAN+rVV10 at one k-point, without spin. A cell counts as relaxed if no force is over 0.15 eV/Å. A learned potential proposes how the ions follow a strain or a field, and directions in which it slides are pinned. That can leave one cell's modulus a fifth too high. The moduli are Voigt's averages, an upper bound. Neighbours are counted within 1.32 times the cation's usual distance to its three nearest anions, and their means are over the cations. The mean bond length averages each kind of bond's median. The formation energy is from the elements' crystals and molecules, whose runs had their own cutoff and k-meshes, with no correction. The electrons' responses are plain r²SCAN's. ε∞ is from our DFT code, by perturbation theory on a 3×3×3 mesh, with the cells as VASP had relaxed them. The ions' part of κ is VASP's, with Born charges from a finite field at one k-point. The spectrum is VASP's, of independent electrons on a 3×3×3 mesh, with the empty bands raised by HSE06's shift. Tauc's line is fitted where α is 30,000 to 200,000 per cm, and no gap is given where it ends well below the cells' lowest transitions. The index is at 633 nm, from our DFT code's ε∞, with that spectrum's dispersion.", "check_against_measurements": {"summary": "Against measurements on dense films and bulk glasses of oxides and oxynitrides, this method's mean error, and its root-mean-square error in a change, were: density 1% low and 5% (45 cases); Young's modulus 18% low and 21% (29 cases); index 1% high and 3% (34 cases); dielectric constant κ 3% low and 37% (76 cases); Tauc gap 13% low and 23% (31 cases, and 1 with no value). Over amorphous materials of all sorts, they were 1% high and 2% for 50 bond lengths, and 1% high and 13% for 53 coordination numbers. No formation energy or thermal conductivity was compared. Those cases had ε∞ from VASP's finite field at one k-point, so the index and κ with our DFT code's ε∞ haven't been compared with measurements.", "properties": {"density": {"bar": "met", "least_change_taken_as_resolved": "12%"}, "Young's modulus": {"bar": "missed, with an error in a change of 21% (23% among films), against a bar of 11% and 64% for predicting no change", "least_change_taken_as_resolved": "26%"}, "refractive index": {"bar": "missed, with an error in a change of 4.1% among films, against a bar of 3.5% and 19% for predicting no change", "least_change_taken_as_resolved": "7%"}, "dielectric constant κ": {"bar": "missed, with an error in a change of 37% (45% among films), against a bar of 15% and 90% for predicting no change", "least_change_taken_as_resolved": "57%"}, "mean bond length": {"bar": "missed, with an error in a change of 2.7% among films, against a bar of 2% and 22% for predicting no change", "least_change_taken_as_resolved": "4%"}, "mean coordination number": {"bar": "missed, with an error in a change of 13% (15% among films), against a bar of 10% and 69% for predicting no change", "least_change_taken_as_resolved": "17%"}}}, "atoms_in_the_cell": {"Mg": 14, "O": 51, "Zn": 37}, "density_g_per_cm3": 4.866, "youngs_modulus_gpa": 93.965, "mean_coordination": 4.157, "mean_bond_length_angstrom": 1.988, "formation_energy_ev_per_atom": -1.886, "static_dielectric_constant": 11.414, "refractive_index": 2.014, "bulk_modulus_gpa": 110.079, "shear_modulus_gpa": 34.604, "electronic_dielectric_constant": 3.854, "hse06_gap_between_levels_at_gamma_ev": 2.71, "failures": [], "structure_from_the_learned_potential": {"cubic_cell_side_angstrom": 10.712, "positions_angstrom": {"Mg": [[1.791, 2.297, 8.676], [6.154, 5.572, 4.268], [0.668, 1.976, 5.666], [4.722, 2.019, 8.127], [3.456, 7.883, 6.483], [6.31, 6.661, 1.063], [4.965, 4.159, 10.38], [0.456, 6.859, 3.705], [6.309, 2.575, 5.349], [4.125, 9.919, 8.418], [3.293, 3.55, 5.319], [3.104, 8.932, 3.424], [2.991, 6.586, 1.138], [6.637, 7.676, 6.701]], "O": [[2.393, 1.896, 4.703], [8.566, 0.509, 9.073], [7.3, 1.373, 3.028], [9.109, 6.115, 0.247], [1.0, 3.216, 7.145], [6.438, 5.8, 6.18], [2.426, 8.775, 8.073], [2.236, 7.215, 2.844], [3.067, 5.882, 6.959], [4.478, 4.524, 4.046], [9.446, 4.942, 6.357], [3.592, 4.715, 1.104], [7.213, 3.908, 4.112], [6.981, 6.865, 2.9], [10.573, 7.827, 5.405], [10.138, 2.681, 4.356], [9.915, 0.372, 1.142], [6.527, 10.704, 0.536], [8.298, 3.881, 8.752], [7.229, 8.961, 5.292], [7.85, 1.391, 6.005], [0.34, 5.984, 8.168], [5.052, 8.288, 7.657], [6.446, 4.657, 0.994], [1.734, 4.889, 4.655], [3.106, 0.89, 7.662], [4.844, 3.222, 6.578], [1.288, 2.748, 1.864], [6.928, 8.143, 10.258], [10.035, 10.436, 4.216], [9.869, 8.143, 2.753], [2.591, 9.468, 5.272], [1.894, 6.31, 10.285], [0.378, 3.562, 10.018], [4.288, 1.776, 2.055], [0.176, 0.366, 6.782], [5.761, 2.476, 9.761], [4.508, 7.398, 4.75], [3.217, 3.402, 9.39], [10.002, 5.33, 3.169], [3.954, 10.369, 10.368], [5.026, 5.528, 9.024], [1.116, 0.704, 9.746], [10.336, 8.624, 9.54], [5.217, 0.867, 5.095], [8.176, 7.152, 7.826], [4.599, 7.463, 0.567], [1.957, 10.268, 2.24], [5.857, 0.191, 8.04], [8.47, 2.704, 0.734], [4.902, 9.537, 2.801]], "Zn": [[9.083, 0.738, 7.255], [6.933, 10.02, 9.432], [4.395, 3.641, 2.418], [3.25, 6.073, 4.079], [7.759, 5.185, 7.414], [2.221, 10.613, 0.378], [0.007, 9.868, 2.435], [8.702, 7.627, 9.644], [8.058, 0.667, 1.394], [5.146, 9.279, 0.878], [10.155, 3.981, 8.071], [0.672, 9.629, 5.454], [5.498, 0.614, 3.195], [2.136, 3.701, 0.353], [0.628, 3.87, 3.32], [8.871, 6.584, 2.189], [1.25, 5.139, 6.543], [2.964, 5.375, 8.887], [6.499, 10.598, 6.225], [9.043, 4.32, 4.619], [8.837, 1.253, 4.26], [1.194, 7.663, 8.986], [2.387, 1.4, 2.827], [7.63, 2.154, 9.544], [4.999, 1.226, 0.289], [4.917, 5.086, 7.111], [9.827, 6.883, 6.866], [8.093, 4.508, 10.612], [3.405, 0.507, 5.707], [5.291, 7.39, 9.346], [10.425, 2.28, 0.709], [0.105, 5.536, 10.227], [10.102, 10.413, 10.032], [1.468, 10.404, 8.041], [5.997, 8.334, 3.843], [7.344, 3.305, 2.288], [8.973, 8.749, 4.429]]}}, "structure_relaxed_by_dft": {"cubic_cell_side_angstrom": 10.686, "positions_angstrom": {"Mg": [[1.782, 2.296, 8.648], [6.138, 5.558, 4.247], [0.663, 1.965, 5.639], [4.696, 2.039, 8.128], [3.444, 7.868, 6.469], [6.297, 6.653, 1.063], [4.95, 4.163, 10.362], [0.447, 6.83, 3.697], [6.287, 2.587, 5.351], [4.116, 9.908, 8.391], [3.261, 3.558, 5.333], [3.105, 8.903, 3.421], [2.967, 6.563, 1.147], [6.623, 7.662, 6.687]], "O": [[2.388, 1.9, 4.694], [8.546, 0.486, 9.046], [7.286, 1.363, 3.009], [9.09, 6.088, 0.232], [1.009, 3.205, 7.107], [6.436, 5.791, 6.154], [2.432, 8.759, 8.048], [2.221, 7.201, 2.847], [3.044, 5.87, 6.931], [4.463, 4.507, 4.059], [9.446, 4.942, 6.345], [3.586, 4.699, 1.106], [7.194, 3.895, 4.099], [6.965, 6.851, 2.897], [10.567, 7.804, 5.39], [10.119, 2.676, 4.334], [9.904, 0.363, 1.145], [6.512, 10.678, 0.526], [8.269, 3.846, 8.709], [7.215, 8.946, 5.287], [7.829, 1.418, 5.996], [0.337, 5.984, 8.154], [5.046, 8.284, 7.638], [6.435, 4.657, 0.991], [1.716, 4.883, 4.639], [3.101, 0.895, 7.653], [4.824, 3.221, 6.57], [1.289, 2.728, 1.847], [6.911, 8.116, 10.251], [10.009, 10.41, 4.212], [9.842, 8.115, 2.748], [2.599, 9.447, 5.261], [1.889, 6.286, 10.264], [0.38, 3.536, 9.971], [4.265, 1.763, 2.051], [0.18, 0.371, 6.766], [5.742, 2.483, 9.753], [4.496, 7.385, 4.747], [3.22, 3.391, 9.356], [9.974, 5.307, 3.146], [3.948, 10.337, 10.338], [5.017, 5.52, 8.995], [1.122, 0.713, 9.729], [10.326, 8.6, 9.532], [5.211, 0.879, 5.082], [8.149, 7.148, 7.811], [4.577, 7.437, 0.573], [1.962, 10.222, 2.242], [5.842, 0.212, 8.026], [8.453, 2.696, 0.721], [4.887, 9.514, 2.795]], "Zn": [[9.064, 0.749, 7.234], [6.91, 9.98, 9.398], [4.37, 3.623, 2.433], [3.234, 6.059, 4.09], [7.747, 5.17, 7.393], [2.219, 10.576, 0.382], [0.017, 9.83, 2.433], [8.686, 7.612, 9.628], [8.048, 0.651, 1.383], [5.142, 9.252, 0.878], [10.126, 3.931, 8.044], [0.683, 9.609, 5.439], [5.489, 0.613, 3.187], [2.149, 3.656, 0.345], [0.636, 3.859, 3.293], [8.848, 6.563, 2.164], [1.201, 5.144, 6.516], [2.946, 5.358, 8.854], [6.488, 10.585, 6.212], [9.022, 4.309, 4.614], [8.809, 1.255, 4.241], [1.21, 7.646, 8.97], [2.377, 1.38, 2.829], [7.598, 2.122, 9.52], [4.982, 1.226, 0.293], [4.906, 5.092, 7.082], [9.8, 6.895, 6.859], [8.062, 4.49, 10.564], [3.405, 0.517, 5.702], [5.253, 7.383, 9.334], [10.398, 2.269, 0.703], [0.104, 5.507, 10.186], [10.089, 10.393, 10.008], [1.464, 10.383, 8.028], [5.983, 8.32, 3.837], [7.328, 3.3, 2.273], [8.944, 8.729, 4.415]]}}, "run_times": ["r²SCAN response to a field in our DFT code, 4 runs (98 to 102 atoms): 24 to 28 s each on one H100."]}